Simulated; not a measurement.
{"molecule": "MnCl(CO)5", "what": "How pentacarbonylchloromanganese ionises, takes up an electron and breaks into ions, in the gas", "formula": "C5ClMnO5", "ligands": {"CO": "carbonyl"}, "about": "Each species is calculated as one molecule in vacuum, in its lowest form found. Molecules are chosen to fill series, and some have never been made.", "series": ["The ions of Mn(CO)5X, in the gas", "The ions of MnCl(CO)ₙ, in the gas", "Ions by the loss of X from Mn(CO)5X, in the gas", "Ions by the loss of Cl from MnCl(CO)ₙ, in the gas", "Ions by the loss of CO from Mn(CO)5X, in the gas", "Ions by the loss of CO from MnCl(CO)ₙ, in the gas"], "method": {"program": "PySCF 2.15.1, with density fitting. Our own code converges most of its orbitals, by direct minimisation, moves the atoms, and does some of its sums in a faster order.", "structures": "Relaxed in ωB97X-D3(BJ) and def2-TZVP (def2-SVP on C and H past 12 atoms), with core potentials beyond Kr, and with diffuse s and p functions for an anion. Differences of its forces gave the harmonic vibrations. Hirshfeld's charges and spins rest on spherical, spin-restricted Hartree–Fock atoms in their ground configurations, with fractional fillings.", "search": "A neutral's shapes, conformers and spins were searched with the learned potential OrbMol-v2, and then with DFT. Each ion was relaxed in its likely spins, first in def2-SVP, from the neutral's structure, from forms that the potential proposed and, with up to 8 atoms, from stretched and bent ones. It's the lowest form that any start reached, even if its bonds changed. Other isomers weren't searched for, and may lie lower.", "energies": "Differences of single points on those structures, with all electrons and scalar relativity (X2C), in x2c-TZVPPall with diffuse s, p and d functions (on H, x2c-TZVPall with a diffuse s). Each electronic state is the lowest found in ωB97X-D3(BJ), and the other methods start from it. Open shells are unrestricted, and so is a singlet where that was found to lower it. The main method is ωB97M-V, whose VV10 term is added after convergence, and B2GP-PLYP is a double hybrid. Each species has the spin that is lowest in ωB97M-V, unless all three other functionals put another lower. PBE0, and r²SCAN more so, tend to spread a hole or an extra electron too widely, which makes such ions too stable. An anion counts only if it holds its electron, in ωB97M-V and at its own structure, since the energy of one that doesn't depends on the basis.", "shared_terms": "Every method's value includes the same spin–orbit shift, from two-component X2C with Boettger's screening, in a split-valence basis, with 30% exact and 70% non-collinear Slater exchange, whose spin part is scaled where a transition metal's spin would otherwise change. In tests that scaling itself lowered a state by up to 0.14 eV (2% of an ionisation energy), and which states had it isn't recorded. The shift can also miss much of a degenerate level's lowering, which matters most in small radicals of heavy metals. Adiabatic values and thresholds are for 0 K, with the same unscaled zero-point energies. Vertical ones have none. An affinity is positive where the anion lies below the neutral.", "neutrals_whose_search_was_refined_in_PBE0-D3(BJ)_in_dft": ["MnCl(CO)5", "Mn(CO)5", "MnCl(CO)4", "CO"]}, "checks_against_measurements": ["On 24 measured vertical ionisation energies of transition metals' compounds (d⁰ and d¹⁰ halides and oxides, metallocenes and two carbonyls), ωB97M-V is off by a mean of 0.22 eV (2.3%), which passes the limit of 5% that was set beforehand, as do its trends. It had no case like this one, so this counts as unchecked.", "On 23 measured adiabatic ionisation energies of transition metals' compounds (small oxides, carbonyls, Cp compounds and three monofluorides), ωB97M-V is off by a mean of 0.22 eV (2.9%), which passes the limit of 5% that was set beforehand, as do its trends. It had no case like this one, so this counts as unchecked.", "On 36 measured adiabatic electron affinities of transition metals' compounds (mostly oxides and carbonyls, with only two halides), ωB97M-V is off by a mean of 0.20 eV (9.8%), which passes the limit of 12% that was set beforehand, as do its trends. It had no case like this one, so this counts as unchecked.", "On 14 measured vertical detachment energies (two thirds of them of metal halides' closed-shell anions), ωB97M-V is off by a mean of 0.13 eV (2.7%), but that is too few to judge. It gave no value for 1 more. Its mean signed error is -2.0%, and its largest is 0.22 eV. Its differences between related molecules are 17% off, and 5 of the 5 that are clearly not zero have the right sign. The other methods' mean errors are PBE0-D3(BJ) 11.1% on 14, r²SCAN-D4 15.0% on 14, B2GP-PLYP-D3(BJ) 5.4% on 14, CCSD(T) 1.2% on 14.", "On 16 measured thresholds of dissociative ionisation (of halomethanes, three hydrides and three carbonyls), ωB97M-V is off by a mean of 0.25 eV (2.1%), which passes the limit of 3% that was set beforehand, as do its trends. It had no case like this one, so this counts as unchecked.", "Vertical affinities and the other thresholds have no check of their own."], "check_of_the_search": "120 of these molecules, of up to 25 atoms, were drawn at random and calculated again from other starts, with twice the search. Of 63 main-group ones, 59 kept their ionisation energies and adiabatic affinity within 0.05 eV (about 0.5% of an ionisation energy), and in 1 a value changed by over 0.2 eV or only one search found the ion. Of 57 with a transition metal, 54 kept their ionisation energies and adiabatic affinity within 0.05 eV (about 0.5% of an ionisation energy), and in none a value changed by over 0.2 eV or only one search found the ion.", "check_in_a_second_code": "Psi4 1.11 repeated ωB97M-V's single points for 56 small molecules drawn at random, from its own first guess and with no search for the electronic state. Of 99 adiabatic ionisation energies and affinities, 88 agree within 0.02 eV (about 0.2% of an ionisation energy, or 1% of an affinity), and 9 differ by over 0.1 eV. In 8 of those Psi4's total energies are the higher, as they would be if it stopped in a higher state. The median difference is 0.3 meV. ", "doubts": ["Some of these results are doubtful; see the notes after them."], "ionisation": {"vertical_ionisation_energy": {"eV": {"ωB97M-V": 8.75, "PBE0-D3(BJ)": 8.77, "r²SCAN-D4": 8.87, "B2GP-PLYP-D3(BJ)": 9.64}, "agreement": "They agree on its sign, and span 0.89 eV (10% of ωB97M-V's).", "of_which_eV": {"spin–orbit": -0.01}}, "adiabatic_ionisation_energy": {"eV": {"ωB97M-V": 8.24, "PBE0-D3(BJ)": 8.52, "r²SCAN-D4": 8.82, "B2GP-PLYP-D3(BJ)": 9.57}, "agreement": "They agree on its sign, and span 1.33 eV (16% of ωB97M-V's).", "of_which_eV": {"zero-point": -0.04, "spin–orbit": 0.0}}, "the_ion's_relaxation_from_the_neutral's_structure_in_ωB97M-V_eV": -0.47, "the_orbital_that_is_emptied_in_ωB97M-V": {"percent_on": {"Mn 3d": 70, "Cl 3p": 15, "O 2p": 9, "C 2p": 6}, "rms_radius_Å": 1.6, "without_that_electron_it_is_a": "doublet"}}, "attachment": {"vertical_electron_affinity": {"eV": {"ωB97M-V": 0.25, "PBE0-D3(BJ)": 0.61, "r²SCAN-D4": 0.82, "B2GP-PLYP-D3(BJ)": -0.51}, "agreement": "They disagree on its sign, and span 1.33 eV (532% of ωB97M-V's).", "of_which_eV": {"spin–orbit": 0.0}}, "adiabatic_electron_affinity": {"eV": {"ωB97M-V": 1.19, "PBE0-D3(BJ)": 1.59, "r²SCAN-D4": 1.8, "B2GP-PLYP-D3(BJ)": 1.41}, "agreement": "They agree on its sign, and span 0.61 eV (51% of ωB97M-V's).", "of_which_eV": {"zero-point": 0.06, "spin–orbit": 0.0}}, "anion's_vertical_detachment_energy": {"eV": {"ωB97M-V": 2.14, "PBE0-D3(BJ)": 2.39, "r²SCAN-D4": 2.5, "B2GP-PLYP-D3(BJ)": 2.22}, "agreement": "They agree on its sign, and span 0.36 eV (17% of ωB97M-V's).", "of_which_eV": {"spin–orbit": 0.0}}, "the_ion's_relaxation_from_the_neutral's_structure_in_ωB97M-V_eV": -0.89, "the_extra_electron's_orbital_in_the_relaxed_anion_in_ωB97M-V": {"percent_on": {"Mn 3d": 38, "C 2p": 23, "Cl 3p": 17, "O 2p": 11, "C 2s": 6, "beyond the free atoms' filled and partly filled shells": 4}, "rms_radius_Å": 2.0, "without_that_electron_it_is_a": "singlet"}}, "breaking": {"a_threshold_is": "The least energy that an electron has to bring, for two parts at rest in their lowest forms. An ion can appear later than that, since no barrier or rate of breaking is calculated, and attachment happens only at the molecule's resonances, which aren't calculated either. A negative threshold means that the step gives out energy. To break a bond into neutrals or an ion pair, an electron usually has to excite the molecule first, which can take several eV more than the energy given. Only the breaks that are listed were calculated, and another, such as one within a ligand or the loss of H2 or HX, may need less.", "breaks": [{"parts": [{"species": "Mn(CO)5", "name": "pentacarbonylmanganese", "spins": {"Mn(CO)5": "doublet", "Mn(CO)5⁺": "singlet", "Mn(CO)5⁻": "singlet"}, "in_ωB97M-V_eV": {"adiabatic ionisation energy": 7.08, "adiabatic electron affinity": 2.24}}, {"species": "Cl", "name": "chlorine atom", "spins": {"Cl": "doublet", "Cl⁺": "triplet", "Cl⁻": "singlet"}, "in_ωB97M-V_eV": {"adiabatic ionisation energy": 12.99, "adiabatic electron affinity": 3.59}}], "thresholds": [{"bond dissociation energy at 0 K": "MnCl(CO)5 → Mn(CO)5 + Cl", "eV": {"ωB97M-V": 3.39, "PBE0-D3(BJ)": 3.06, "r²SCAN-D4": 3.05, "B2GP-PLYP-D3(BJ)": 2.48}, "agreement": "They agree on its sign, and span 0.91 eV (27% of ωB97M-V's).", "of_which_eV": {"zero-point": -0.06, "spin–orbit": -0.04}}, {"dissociative ionisation": "e⁻ + MnCl(CO)5 → Mn(CO)5⁺ + Cl + 2 e⁻", "eV": {"ωB97M-V": 10.47, "PBE0-D3(BJ)": 10.64, "r²SCAN-D4": 10.96, "B2GP-PLYP-D3(BJ)": 10.97}, "agreement": "They agree on its sign, and span 0.50 eV (5% of ωB97M-V's).", "of_which_eV": {"zero-point": -0.06, "spin–orbit": -0.04}, "dissociation_energy_of_MnCl(CO)5⁺_into_these_in_ωB97M-V_eV": 2.24}, {"dissociative ionisation": "e⁻ + MnCl(CO)5 → Mn(CO)5 + Cl⁺ + 2 e⁻", "eV": {"ωB97M-V": 16.38, "PBE0-D3(BJ)": 16.03, "r²SCAN-D4": 16.08, "B2GP-PLYP-D3(BJ)": 15.37}, "agreement": "They agree on its sign, and span 1.01 eV (6% of ωB97M-V's).", "of_which_eV": {"zero-point": -0.06, "spin–orbit": -0.01}, "dissociation_energy_of_MnCl(CO)5⁺_into_these_in_ωB97M-V_eV": 8.14}, {"dissociative attachment": "e⁻ + MnCl(CO)5 → Mn(CO)5⁻ + Cl", "eV": {"ωB97M-V": 1.16, "PBE0-D3(BJ)": 0.55, "r²SCAN-D4": 0.29, "B2GP-PLYP-D3(BJ)": -1.18}, "agreement": "They disagree on its sign, and span 2.34 eV (202% of ωB97M-V's).", "of_which_eV": {"zero-point": -0.05, "spin–orbit": -0.04}, "dissociation_energy_of_MnCl(CO)5⁻_into_these_in_ωB97M-V_eV": 2.35}, {"dissociative attachment": "e⁻ + MnCl(CO)5 → Mn(CO)5 + Cl⁻", "eV": {"ωB97M-V": -0.19, "PBE0-D3(BJ)": -0.46, "r²SCAN-D4": -0.52, "B2GP-PLYP-D3(BJ)": -1.03}, "agreement": "They agree on its sign, and span 0.84 eV (442% of ωB97M-V's).", "of_which_eV": {"zero-point": -0.06, "spin–orbit": 0.0}, "dissociation_energy_of_MnCl(CO)5⁻_into_these_in_ωB97M-V_eV": 1.0}, {"ion pair": "e⁻ + MnCl(CO)5 → Mn(CO)5⁺ + Cl⁻ + e⁻", "eV": {"ωB97M-V": 6.89, "PBE0-D3(BJ)": 7.12, "r²SCAN-D4": 7.39, "B2GP-PLYP-D3(BJ)": 7.46}, "agreement": "They agree on its sign, and span 0.57 eV (8% of ωB97M-V's).", "of_which_eV": {"zero-point": -0.06, "spin–orbit": 0.0}}]}, {"parts": [{"species": "MnCl(CO)4", "name": "tetracarbonylchloromanganese", "spins": {"MnCl(CO)4": "singlet", "MnCl(CO)4⁺": "sextet", "MnCl(CO)4⁻": "doublet"}, "in_ωB97M-V_eV": {"adiabatic ionisation energy": 7.27, "adiabatic electron affinity": 2.09}}, {"species": "CO", "name": "carbon monoxide", "spins": {"CO": "singlet", "CO⁺": "doublet"}, "in_ωB97M-V_eV": {"adiabatic ionisation energy": 14.21}, "notes": ["No form of CO⁻ was found that holds its electron and lies less than 1 eV above CO, in ωB97X-D3(BJ) and without zero-point energy."]}], "thresholds": [{"bond dissociation energy at 0 K": "MnCl(CO)5 → MnCl(CO)4 + CO", "eV": {"ωB97M-V": 1.07, "PBE0-D3(BJ)": 1.21, "r²SCAN-D4": 1.29, "B2GP-PLYP-D3(BJ)": 1.31}, "agreement": "They agree on its sign, and span 0.24 eV (22% of ωB97M-V's).", "of_which_eV": {"zero-point": -0.11, "spin–orbit": 0.0}}, {"dissociative ionisation": "e⁻ + MnCl(CO)5 → MnCl(CO)4⁺ + CO + 2 e⁻", "eV": {"ωB97M-V": 8.33, "PBE0-D3(BJ)": 9.04, "r²SCAN-D4": 10.39, "B2GP-PLYP-D3(BJ)": 9.78}, "agreement": "They agree on its sign, and span 2.06 eV (25% of ωB97M-V's).", "of_which_eV": {"zero-point": -0.3, "spin–orbit": 0.0}, "dissociation_energy_of_MnCl(CO)5⁺_into_these_in_ωB97M-V_eV": 0.1}, {"dissociative ionisation": "e⁻ + MnCl(CO)5 → MnCl(CO)4 + CO⁺ + 2 e⁻", "eV": {"ωB97M-V": 15.28, "PBE0-D3(BJ)": 15.18, "r²SCAN-D4": 15.13, "B2GP-PLYP-D3(BJ)": 15.33}, "agreement": "They agree on its sign, and span 0.20 eV (1% of ωB97M-V's).", "of_which_eV": {"zero-point": -0.1, "spin–orbit": 0.0}, "dissociation_energy_of_MnCl(CO)5⁺_into_these_in_ωB97M-V_eV": 7.05}, {"dissociative attachment": "e⁻ + MnCl(CO)5 → MnCl(CO)4⁻ + CO", "eV": {"ωB97M-V": -1.03, "PBE0-D3(BJ)": -1.21, "r²SCAN-D4": -1.33, "B2GP-PLYP-D3(BJ)": -0.61}, "agreement": "They agree on its sign, and span 0.72 eV (70% of ωB97M-V's).", "of_which_eV": {"zero-point": -0.14, "spin–orbit": 0.0}, "dissociation_energy_of_MnCl(CO)5⁻_into_these_in_ωB97M-V_eV": 0.16}, {"ion pair": "e⁻ + MnCl(CO)5 → MnCl(CO)4⁻ + CO⁺ + e⁻", "eV": {"ωB97M-V": 13.19, "PBE0-D3(BJ)": 12.77, "r²SCAN-D4": 12.51, "B2GP-PLYP-D3(BJ)": 13.42}, "agreement": "They agree on its sign, and span 0.91 eV (7% of ωB97M-V's).", "of_which_eV": {"zero-point": -0.13, "spin–orbit": 0.0}}]}], "notes": ["In ωB97M-V the lowest dissociative ionisation here is e⁻ + MnCl(CO)5 → MnCl(CO)4⁺ + CO + 2 e⁻, at 8.33 eV. It's the lowest in the other methods too.", "In ωB97M-V the lowest dissociative attachment here is e⁻ + MnCl(CO)5 → MnCl(CO)4⁻ + CO, at -1.03 eV. Another is lower in B2GP-PLYP-D3(BJ)."]}, "structures": [{"species": "MnCl(CO)5", "spin": "singlet", "in_ωB97X-D3(BJ)": {"parts": [{"part": "Mn", "count": 1, "Hirshfeld_charge_e": -0.04}, {"part": "Cl", "count": 1, "distances_Å": {"Mn–Cl": 2.352}, "Hirshfeld_charge_e": -0.28}, {"part": "CO", "count": 4, "distances_Å": {"Mn–C": 1.885}, "Hirshfeld_charge_e": 0.08}, {"part": "CO", "count": 1, "distances_Å": {"Mn–C": 1.823}, "Hirshfeld_charge_e": 0.0}], "angles_degrees": {"C–Mn–C": [90, 94, 95, 171], "C–Mn–Cl": [85, 86, 180]}, "zero_point_energy_eV": 1.217, "atoms_Å": "Mn 0.000 0.000 0.000; Cl -1.621 -1.644 -0.446; C 1.104 -0.988 -1.166; O 1.733 -1.610 -1.868; C 1.257 1.276 0.339; O 2.043 2.073 0.546; C -1.307 0.778 1.114; O -2.116 1.211 1.772; C 0.531 -1.114 1.425; O 0.817 -1.808 2.268; C -0.736 0.908 -1.479; O -1.208 1.419 -2.369"}}, {"species": "MnCl(CO)5⁺", "spin": "doublet", "⟨S²⟩_in_ωB97M-V": 0.76, "spins_relaxed": ["doublet", "quartet", "sextet"], "electronic_energies_of_other_low_spins_over_this_one_eV": {"sextet": {"ωB97M-V": -0.03, "PBE0-D3(BJ)": 0.38, "r²SCAN-D4": 1.46, "B2GP-PLYP-D3(BJ)": 0.04}}, "starts_relaxed": {"by the learned potential": 45, "by DFT": 5}, "in_ωB97X-D3(BJ)": {"parts": [{"part": "Mn", "count": 1, "Hirshfeld_charge_e": 0.09, "Hirshfeld_spin": 0.88}, {"part": "Cl", "count": 1, "distances_Å": {"Mn–Cl": 2.215}, "Hirshfeld_charge_e": -0.1, "Hirshfeld_spin": 0.13}, {"part": "CO", "count": 4, "distances_Å": {"Mn–C": 1.964}, "Hirshfeld_charge_e": 0.2, "Hirshfeld_spin": -0.01}, {"part": "CO", "count": 1, "distances_Å": {"Mn–C": 1.982}, "Hirshfeld_charge_e": 0.22, "Hirshfeld_spin": 0.02}], "angles_degrees": {"C–Mn–C": [86, 93, 173, 174], "C–Mn–Cl": [87, 180]}, "zero_point_energy_eV": 1.173, "atoms_Å": "Mn 0.000 0.000 0.000; Cl -1.817 1.248 -0.216; C 0.970 1.670 0.357; O 1.464 2.657 0.541; C -0.516 -0.232 1.881; O -0.871 -0.333 2.938; C -1.153 -1.545 -0.379; O -1.866 -2.381 -0.586; C 1.626 -1.117 0.190; O 2.544 -1.749 0.291; C 0.338 0.358 -1.902; O 0.480 0.610 -2.982"}}, {"species": "MnCl(CO)5⁻", "spin": "doublet", "⟨S²⟩_in_ωB97M-V": 0.76, "spins_relaxed": ["doublet", "quartet"], "starts_relaxed": {"by the learned potential": 20, "by DFT": 4}, "in_ωB97X-D3(BJ)": {"parts": [{"part": "Mn", "count": 1, "Hirshfeld_charge_e": -0.1, "Hirshfeld_spin": 0.54}, {"part": "Cl", "count": 1, "distances_Å": {"Mn–Cl": 2.885}, "Hirshfeld_charge_e": -0.54, "Hirshfeld_spin": 0.19}, {"part": "CO", "count": 4, "distances_Å": {"Mn–C": 1.851}, "Hirshfeld_charge_e": -0.05, "Hirshfeld_spin": 0.07}, {"part": "CO", "count": 1, "distances_Å": {"Mn–C": 1.792}, "Hirshfeld_charge_e": -0.15, "Hirshfeld_spin": 0.0}], "angles_degrees": {"C–Mn–C": [89, 99, 162], "C–Mn–Cl": [81, 180]}, "zero_point_energy_eV": 1.162, "atoms_Å": "Mn 0.000 0.000 0.000; Cl -1.986 -2.013 -0.571; C 0.983 -1.047 -1.168; O 1.612 -1.676 -1.885; C 1.233 1.255 0.342; O 2.026 2.064 0.560; C -1.369 0.651 1.062; O -2.196 1.076 1.727; C 0.421 -1.192 1.352; O 0.702 -1.908 2.196; C -0.815 0.795 -1.460; O -1.301 1.310 -2.357"}}], "notes_on_the_results": {"doubts": ["ωB97M-V lies 0.71 eV outside the other functionals' range for e⁻ + MnCl(CO)5 → MnCl(CO)4⁺ + CO + 2 e⁻ (and over 0.3 eV for 2 more thresholds), so the main value is unsure. In smaller compounds of transition metals where it did so, CCSD(T) usually lay towards the others.", "The double hybrid lies 1.48 eV outside the other functionals' range for e⁻ + MnCl(CO)5 → Mn(CO)5⁻ + Cl (and over 0.6 eV for the adiabatic ionisation energy, the vertical electron affinity, the vertical ionisation energy and 1 more threshold). Either side may be wrong, as where one determinant describes a species badly.", "The methods disagree on the spin of MnCl(CO)5⁺: the sextet is lower in ωB97M-V, by up to 0.03 eV. The relaxed MnCl(CO)5⁺ is taken as the doublet in every method.", "In the reference determinant of B2GP-PLYP-D3(BJ), MnCl(CO)5⁻ is a mixture of spins (⟨S²⟩ is 1.13, against 0.75 for a pure doublet), which makes B2GP-PLYP-D3(BJ) less sure.", "In the reference determinant of B2GP-PLYP-D3(BJ), MnCl(CO)4⁻ is a mixture of spins (⟨S²⟩ is 1.36, against 0.75 for a pure doublet), which makes B2GP-PLYP-D3(BJ) less sure.", "In the reference determinant of B2GP-PLYP-D3(BJ), MnCl(CO)5⁻ at the neutral's structure is a mixture of spins (⟨S²⟩ is 1.46, against 0.75 for a pure doublet), which makes B2GP-PLYP-D3(BJ) less sure."]}, "run_times": ["ωB97X-D3(BJ) relaxations of a neutral species, with its vibrations, and its single points in four functionals and with spin–orbit coupling, and its ions at that structure, its Hartree–Fock orbitals and its dipole in small fields, in PySCF (12 atoms): 1,680 s on 16 vCPUs (AMD EPYC).", "search over the ions' shapes, conformers and spins, with the learned potential OrbMol-v2, 3 runs (10 to 12 atoms): 67 to 78 s each on 4 vCPUs (AMD EPYC).", "ωB97X-D3(BJ) relaxations of a cation, with its vibrations, and its single points in four functionals and with spin–orbit coupling, in PySCF (12 atoms): 2,687 s on 16 vCPUs (AMD EPYC).", "ωB97X-D3(BJ) relaxations of an anion, with its vibrations, and its single points in four functionals and with spin–orbit coupling, in PySCF (12 atoms): 3,452 s on 16 vCPUs (AMD EPYC).", "ωB97X-D3(BJ) relaxations of a neutral species, with its vibrations, and its single points in four functionals and with spin–orbit coupling, and its ions at that structure, its Hartree–Fock orbitals and its dipole in small fields, in PySCF, 2 runs (10 to 11 atoms): 1,449 to 3,378 s each on 8 vCPUs (AMD EPYC).", "ωB97X-D3(BJ) relaxations of a cation, with its vibrations, and its single points in four functionals and with spin–orbit coupling, in PySCF, 2 runs (10 to 11 atoms): 2,099 to 3,464 s each on 8 vCPUs (AMD EPYC).", "ωB97X-D3(BJ) relaxations of an anion, with its vibrations, and its single points in four functionals and with spin–orbit coupling, in PySCF, 2 runs (10 to 11 atoms): 2,960 to 3,383 s each on 8 vCPUs (AMD EPYC).", "ωB97X-D3(BJ) relaxations of a neutral species, with its vibrations, and its single points in four functionals and with spin–orbit coupling, and its ions at that structure, its Hartree–Fock orbitals and its dipole in small fields, in PySCF, 2 runs (1 to 2 atoms): 20 to 21 s each on 4 vCPUs (AMD EPYC).", "ωB97X-D3(BJ) relaxations of a cation, with its vibrations, and its single points in four functionals and with spin–orbit coupling, in PySCF, 2 runs (1 to 2 atoms): 14 to 26 s each on 4 vCPUs (AMD EPYC).", "ωB97X-D3(BJ) relaxations of an anion, with its vibrations, and its single points in four functionals and with spin–orbit coupling, in PySCF (1 atoms): 13 s on 4 vCPUs (AMD EPYC).", "ωB97X-D3(BJ) relaxations of an anion, in PySCF (2 atoms): 14 s on 4 vCPUs (AMD EPYC)."]}